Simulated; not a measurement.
{"formula": "BaSrZn2Si2", "space_group": "P-3m1", "property": "Bader charges", "method": {"name": "r²SCAN, with Bader's analysis of the density", "program": "our DFT code", "known_error": "In our tests on over 100 crystals, our DFT code's and VASP's mean charges of an element differed by 0.01 e in the median, and by about 0.3 e at most, in perchlorates, where our DFT code's match a calculation with all the electrons."}, "notes": ["A Bader charge is not an oxidation state: in a salt it's usually smaller, and in an alloy it also counts how the atoms share the space.", "Our own script averages the atoms' charges, and gives any maximum of the density on a bond between two like atoms of a non-metal or metalloid to those atoms.", "Electrons between the atoms, as in an electride, count as an atom's unless the density has a maximum there."], "values": {"mean_charges_e": {"Ba": 1.25, "Sr": 1.4, "Zn": -0.18, "Si": -1.14}, "mean_basin_volumes_Å3": {"Ba": 28.2, "Sr": 19.9, "Zn": 21.0, "Si": 30.9}}, "structure": {"cell": {"a": 4.313, "c": 9.431}, "sites": [["Ba", "1a", 0, 0, 0], ["Sr", "1b", 0, 0, 0.5], ["Zn", "2d", "1/3", "2/3", 0.2631], ["Si", "2d", "1/3", "2/3", 0.7392]], "relaxed_in": "r²SCAN", "starting_structure": "a calculated one from the Open Quantum Materials Database"}, "ground_state": {"method": "r²SCAN", "program": "our DFT code", "energy_above_hull_meV_per_atom": 0, "magnetic_order": "none"}, "run_times": {"this_property": ["Our DFT code, r²SCAN single point with Bader charges (6 atoms, 576 k-points): 13 s on 4 vCPUs (AMD EPYC)."]}}